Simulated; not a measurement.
{"formula": "Mn3O2(BO3)", "space_group": "Pbam", "property": "surface energy and band edges", "of": {"face": "(1 2 0)", "terminations": ["half a plane of O, with O at 0.15 Å, O at 0.30 Å, O at 0.45 Å and O at 0.79 Å beneath it as cut", "half a plane of O, with O at 0.55 Å, O at 0.73 Å, O at 0.85 Å and MnOB at 1.08 Å beneath it as cut"]}, "method": {"name": "r²SCAN+U (U = 1.7 eV on Mn) on a slab", "program": "dft"}, "notes": ["The cut leaves half of one plane on each side, and a face that ends in a whole plane can have very different values.", "The cut breaks 16.5 Mn–O (2.04 to 2.25 Å) and 2.2 B–O (1.38 to 1.39 Å) bonds per nm², for the two new faces together.", "The slab's two sides differ, so its energy and stress are their means, and any pair of numbers is in the order of the terminations.", "In the slab's middle, the orbitals that have a U started from the crystal's own filling. Near its faces they went on from a thinner slab's, which had started from that too. The free atoms were slightly shaken. The outer ions' other fillings weren't searched, and one may lie lower.", "The slab is bare and stoichiometric. A learned potential (PET-OMat) chose its cut and starting positions, from which r²SCAN+U relaxed it, with its middle held.", "The remaining notes are on the crystal's structure and ground state.", "In our tests on oxides of divalent Mn or Ni, the gap in r²SCAN with a U was mostly too narrow, by up to 1.8 eV.", "r²SCAN+U can choose the wrong magnetic order, or give one to a crystal that really has none."], "caution": "Some of these results are doubtful; see the notes after them.", "structure": {"cell": {"a": 9.496, "b": 12.916, "c": 3.029}, "sites": [["Mn", "2a", 0, 0, 0], ["Mn", "2d", 0, 0.5, 0.5], ["Mn", "4g", 0.2446, 0.386, 0], ["Mn", "4h", 0.0037, 0.2263, 0.5], ["B", "4g", 0.2261, 0.6386, 0], ["O", "4g", 0.1275, 0.1392, 0], ["O", "4g", 0.153, 0.7314, 0], ["O", "4g", 0.1536, 0.5465, 0], ["O", "4h", 0.1192, 0.359, 0.5], ["O", "4h", 0.121, 0.9199, 0.5]], "relaxed_in": "r²SCAN+U (U = 1.7 eV on Mn)", "starting_structure": "a measured one from the Crystallography Open Database", "slab": {"atoms": 216, "thickness_A": 16.0, "surface_cell": {"a": 6.06, "b": 22.97, "gamma": 90.0}}}, "values": {"mean_surface_energy_J_per_m2": null, "ionisation_energy_eV": null, "electron_affinity_eV": null}, "ground_state": {"method": "r²SCAN+U", "program": "dft", "energy_above_hull_meV_per_atom": 0, "magnetic_order": "antiferromagnetic"}, "notes_on_the_results": {"notes": ["The slab, or the cell that it's set against, may not have kept the crystal's state of spins and orbitals, since the slab has under a quarter of that cell's gap. So its figures are unreliable, and none is given as a value.", "The remaining notes are on the crystal's structure and ground state.", "Its volume ends 6% larger than in the measured structure from which it began, which is beyond the usual error.", "In its magnetic order, a distortion shifts atoms by up to 0.06 Å, which is averaged out in the structure that is given."], "on_the_method": {"known_error": "None applies, since it gives no value."}}, "run_times": {"this_property": ["The learned potential PET-OMat, first guess at the structure, which DFT may not use (72 atoms): 15 s on 4 vCPUs (Intel Xeon).", "The learned potential PET-OMat, screening and relaxations of candidate slabs, 7 runs: from 12 s (at most 96 atoms) to 18 min (at most 200 atoms, 4 faces) on 16 vCPUs (AMD EPYC), summing to 45 min.", "r²SCAN+U single point, 16 runs (spin-polarised): from 75 s (72 atoms, 45 k-points) to 41 min (216 atoms, 10 k-points, cell with vacuum) on 16 vCPUs (AMD EPYC), summing to 2.7 h.", "r²SCAN+U single point, 6 runs (216 atoms, spin-polarised, cell with vacuum): from 19 min (27 k-points) to 43 min (36 k-points) on 32 vCPUs (AMD EPYC), summing to 3.3 h.", "r²SCAN+U relaxation in a fixed cell, 8 runs (spin-polarised): from 4.9 min (72 atoms, 12 k-points, cell with vacuum, 11 steps) to 30 min (144 atoms, 6 k-points, cell with vacuum, 29 steps) on 16 vCPUs (AMD EPYC), summing to 93 min.", "r²SCAN+U relaxation in a fixed cell, 4 runs (spin-polarised): from 9.9 min (144 atoms, 12 k-points, cell with vacuum, 7 steps) to 55 min (216 atoms, 12 k-points, cell with vacuum, 17 steps) on 32 vCPUs, summing to 96 min.", "r²SCAN+U single point with band energies, 3 runs (spin-polarised): from 54 s (72 atoms, 18 k-points, bands at 1 k-point) to 21 min (216 atoms, 9 k-points, bands at 14 k-points, cell with vacuum) on 16 vCPUs (AMD EPYC), summing to 23 min.", "HSE06 single point with band energies (72 atoms, 6 k-points, bands at 2 k-points, spin-polarised): 2.4 min on 32 vCPUs (AMD EPYC).", "Together these used 243 vCPU-hours.", "These runs were for 6 cuts of its faces together."]}}